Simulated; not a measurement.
{"formula": "GaHf4S8", "space_group": "R-3m", "property": "electric field gradients and quadrupole couplings", "method": {"name": "r²SCAN", "program": "dft", "known_error": "In our tests on 74 crystals, 83 quadrupole couplings of various elements lay typically 10% from the measured ones, and within 25% four times in five, though small ones can be far off."}, "notes": ["The gradients are for atoms at rest. Vzz is the tensor's principal value of largest size. A coupling is the size of eQVzz/h, for the isotope's tabulated quadrupole moment Q (Stone, IAEA, INDC(NDS)-0833, 2021). A site's number counts its element's sites in the structure's order.", "Spin–orbit coupling is left out, which can move the gradients at and beside Hf. In our tests it moved some heavy elements' by next to nothing, and Bi's in Bi₂Se₃ by over half."], "caution": "The crystal's structure or ground state is in some doubt; see the notes after the results.", "values": {"sites": {"Ga": {"Vzz_1e21_V_per_m2": -1.11, "asymmetry": 0.0, "Vzz_axis": "along c", "isotope": "69Ga", "quadrupole_coupling_size_MHz": 4.59, "highest_NQR_line_MHz": 2.29}, "Hf1": {"Vzz_1e21_V_per_m2": -2.8, "asymmetry": 0.0, "isotope": "177Hf", "quadrupole_coupling_size_MHz": 229, "highest_NQR_line_MHz": 49.0}, "Hf2": {"Vzz_1e21_V_per_m2": -5.18, "asymmetry": 0.39, "isotope": "177Hf", "quadrupole_coupling_size_MHz": 422, "highest_NQR_line_MHz": 89.0}, "S1": {"Vzz_1e21_V_per_m2": -0.35, "asymmetry": 0.0, "isotope": "33S", "quadrupole_coupling_size_MHz": 0.595, "highest_NQR_line_MHz": 0.298}, "S2": {"Vzz_1e21_V_per_m2": 2.54, "asymmetry": 0.27, "isotope": "33S", "quadrupole_coupling_size_MHz": 4.27, "highest_NQR_line_MHz": 2.16}}}, "structure": {"cell": {"a": 7.23, "c": 21.034}, "sites": [["Ga", "3a", 0, 0, 0], ["Hf", "3b", 0, 0, 0.5], ["Hf", "9d", 0.5, 0, 0.5], ["S", "6c", 0, 0, 0.2355], ["S", "18h", 0.1667, 0.8333, 0.5704]], "relaxed_in": "r²SCAN", "starting_structure": "a calculated one from the Alexandria database"}, "ground_state": {"method": "r²SCAN", "program": "dft", "energy_above_hull_meV_per_atom": 57, "magnetic_order": "none"}, "notes_on_the_results": {"notes": ["By Löwdin's projections, Ga's p orbital along the axis of Vzz holds 0.37 electrons, and the two across it 0.30 each on average. These counts move charge from anions to cations, so they compare only between sites with like neighbours, and to about 0.03 electron. In our tests an imbalance of under 0.2 electron followed the gradient poorly.", "At Hf1, Hf2, S1 and S2, a coarser mesh of k-points may change the gradient by up to a quarter, or by 0.04 × 10²¹ V/m² where it is small.", "The remaining notes are on the crystal's structure and ground state.", "Learned potentials relaxed some other structures of this formula and put them higher, and DFT didn't calculate them, so one may still be lower.", "The ground state's Fermi level lies about 0.4 eV above a gap of about 0.5 eV, with 1 electron between them for every 13 atoms."]}, "run_times": {"this_property": ["r²SCAN single point with electric field gradients (13 atoms, 675 k-points): 15 s on 16 vCPUs (AMD EPYC).", "r²SCAN single point with electric field gradients (13 atoms, 320 k-points): 34 s on 4 vCPUs (AMD EPYC).", "r²SCAN single point (13 atoms, 320 k-points): 43 s on 4 vCPUs (AMD EPYC).", "Together these used 9.1 vCPU-minutes."]}}